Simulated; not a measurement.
{"material": "amorphous SiO₂/largely crystalline HfO₂ with an oxide layer of 50% Sc and 50% Zr", "family": "dipole layers between amorphous silica and largely crystalline hafnia", "design": {"dopant": "Sc", "codopant": "Zr", "share": 50}, "added_cations_1e14_per_cm2": {"Sc": 3.63, "Zr": 3.63}, "method": "Learned potentials made this structure. NEP89 quenched the two films, and PET-MAD relaxed them, and then, with every mass set to 25 u, melted the middle of the stack at 5000 K, held it at 3200 K for 4.5 ps, cooled it to 1400 K in 9 ps and then to 100 K, and relaxed it. r²SCAN at 500 eV (PAW, Γ point, dipole correction) then relaxed it for up to 12 steps, towards 0.12 eV/Å. Atoms tagged 0 stayed where the potentials put them, and those tagged 2 moved as one body. The undoped stacks' and crystalline oxides' values were calculated beforehand in the DFT code, with the same PAW files. A threshold shift is the vacuum step of a blank, which is the same stack with a layer of HfO₂, less this stack's.", "check_against_measurements": "This method missed its check: for six elements, differences between mean shifts were 0.32 V off, where 0.25 was allowed and predicting no change gives 0.44. That supports a large change's direction, and not its size. The other quantities are unchecked. Measured with Sc alone, in other stacks: −0.05 V for a whole film of its oxide, with fixed charge taken out (Adachi et al., ECS Transactions 11(4), 157, 2007). No measured shift was compared for Zr.", "limits": "There is no silicon channel, gate metal or fixed charge, and the layer was put at the interface by hand. The potentials have no explicit long-range electrostatics. PET-MAD's energies favour large dipoles more than r²SCAN's do, so it probably exaggerates differences between layers. The slab's free faces can set its gap. The melt's height is fixed by an assumed volume for each oxide, which the added thickness mostly repeats.", "note": "This is one small glass. Its step scatters from glass to glass by 0.6 to 1.2 V, depending on the layer, so only the mean of many is a prediction. A state's shares are as the DFT code divides it among the atoms, and another division would give other shares.", "zero_of_the_shifts": "The blank only adds HfO₂ to HfO₂, which should shift nothing, yet its vacuum step lies 0.26 ± 0.05 V from that of the stack with no layer, for an unknown cause. So the zero of these shifts is unsure by about that much, and those from the blank were mostly more negative than the measured ones. This layer's mean shift is negative from the blank and positive from the stack with no layer, so the calculation doesn't show which way it moves a threshold.", "threshold_shift_of_all_cells_V": {"mean": -0.01, "standard_error": 0.059, "cells": 127, "mean_from_the_stack_with_no_layer": 0.251}, "r2SCAN": {"vacuum_step_hafnia_less_silica_eV": -1.221, "slab_gap_eV": 4.178, "highest_filled_state_shares": {"O": 0.95, "Si": 0.0, "Hf": 0.03, "Sc": 0.01, "Zr": 0.0}, "lowest_empty_state_shares": {"O": 0.3, "Si": 0.01, "Hf": 0.03, "Sc": 0.14, "Zr": 0.52}, "threshold_shift_V": -0.175, "largest_force_left_eV_per_angstrom": 0.078, "dopants": {"Sc": {"effective_coordination_number": 4.96, "oxygen_bond_angstrom": 2.079, "share_of_its_oxygens_on_Si": 0.24, "share_of_its_oxygens_on_Hf": 0.71}, "Zr": {"effective_coordination_number": 5.07, "oxygen_bond_angstrom": 2.055, "share_of_its_oxygens_on_Si": 0.22, "share_of_its_oxygens_on_Hf": 0.72}}, "Si_O_Si_bridges": 43, "oxygens_on_one_Si": 10, "O_O_bonds": 0}, "structure_from_the_learned_potentials": {"cell_angstrom": [10.5, 10.5, 29.0], "elements": "O O Si O Si O O O O O Si Si O O O O O O O Si O O Si O O O O O Si O O O O Si O Si O Si O O Si O O O Si O O O Si O Si Si Si Si Si O O O O O O O O O Si Si Si Si O Si O Si O O O Hf O O O O O O O Hf Hf O O O O O Hf Hf O O O O O O Hf Hf O O Hf O Hf O O Hf Hf O Hf Hf O O Hf O Hf O O Hf O O O O O O Hf O Hf O O Hf O O O Hf O Hf Hf O O Hf Hf O O Sc Zr O O Sc O Sc Sc O O O O Zr Zr O O O Zr O O O", "tags": "1110110010000111110001001100101010111010100110110100000000110000011111112122121211122221112122111121111112211221122212222121222211221112112221121111111111111111111111", "positions_angstrom": [[3.813, 3.387, 16.09], [10.134, 4.258, 9.228], [1.268, 0.664, 9.246], [2.556, 7.418, 8.686], [3.136, 1.81, 11.455], [7.523, 0.236, 20.116], [2.048, 0.667, 7.859], [3.734, 3.728, 5.926], [1.348, 9.633, 9.796], [0.396, 8.59, 7.642], [4.088, 7.032, 8.336], [5.14, 9.681, 6.807], [4.251, 5.845, 7.248], [6.284, 10.057, 15.327], [3.773, 0.686, 16.516], [6.15, 4.61, 14.617], [0.23, 7.295, 10.008], [1.195, 4.084, 11.886], [7.866, 5.01, 7.536], [4.957, 4.532, 6.61], [5.914, 10.472, 8.008], [8.158, 0.082, 9.298], [1.022, 4.642, 8.499], [4.654, 8.32, 7.546], [8.967, 2.529, 10.699], [6.544, 8.961, 10.279], [7.579, 8.41, 7.837], [7.849, 2.363, 8.276], [8.685, 0.358, 13.319], [9.134, 9.117, 5.765], [2.823, 9.225, 14.413], [1.551, 3.405, 7.587], [7.443, 4.376, 9.864], [1.189, 8.236, 8.99], [8.451, 10.277, 11.818], [9.896, 6.906, 11.375], [4.054, 2.971, 20.023], [7.139, 3.821, 8.356], [3.048, 5.948, 11.644], [9.204, 5.132, 5.394], [2.522, 4.56, 11.085], [6.347, 9.361, 5.731], [3.873, 10.435, 6.134], [2.193, 4.888, 9.541], [7.506, 8.974, 11.583], [7.524, 7.031, 5.65], [3.831, 8.402, 11.767], [1.92, 1.596, 10.39], [2.306, 0.413, 6.276], [3.612, 3.353, 11.24], [7.704, 5.474, 5.988], [7.001, 9.549, 8.832], [0.225, 5.644, 5.781], [2.143, 3.384, 6.046], [7.676, 8.526, 6.212], [5.615, 3.677, 7.827], [6.231, 4.824, 5.581], [2.024, 1.841, 5.542], [4.772, 6.739, 9.777], [10.318, 1.25, 8.888], [0.423, 7.21, 5.325], [0.58, 5.734, 7.375], [1.295, 9.807, 5.61], [1.266, 4.502, 5.216], [0.193, 8.676, 6.05], [4.319, 6.93, 11.354], [8.983, 4.168, 10.362], [8.806, 1.553, 9.333], [9.367, 5.33, 11.429], [6.264, 1.143, 14.844], [6.453, 9.045, 12.902], [7.098, 8.949, 14.487], [9.253, 6.863, 21.949], [4.811, 1.288, 14.129], [7.503, 9.616, 23.722], [5.756, 8.327, 23.343], [3.959, 0.196, 20.168], [2.258, 4.343, 21.759], [6.747, 7.486, 15.001], [4.007, 1.933, 23.781], [1.167, 0.941, 16.126], [2.133, 2.614, 18.454], [3.92, 8.187, 19.822], [9.259, 3.084, 23.347], [0.505, 0.499, 22.248], [5.761, 4.335, 21.762], [0.509, 1.933, 23.776], [2.261, 5.449, 17.932], [0.459, 8.168, 19.387], [7.418, 1.283, 13.697], [9.254, 8.328, 23.341], [9.188, 9.502, 19.546], [4.0, 9.617, 23.717], [7.504, 7.175, 23.769], [9.119, 0.399, 18.047], [4.456, 5.838, 16.354], [1.531, 3.466, 14.876], [7.589, 3.011, 19.675], [7.505, 5.744, 22.242], [3.951, 1.425, 18.559], [7.554, 8.231, 19.919], [2.438, 8.083, 17.621], [5.722, 9.269, 19.661], [5.785, 7.816, 18.115], [5.838, 4.057, 19.684], [4.002, 7.177, 23.768], [4.005, 4.372, 23.714], [5.264, 6.275, 14.375], [2.191, 9.186, 19.729], [0.501, 9.618, 23.713], [4.003, 5.746, 22.242], [0.26, 7.253, 17.488], [7.512, 5.569, 20.11], [7.509, 1.931, 23.784], [4.006, 0.499, 22.255], [0.507, 4.374, 23.71], [5.711, 3.938, 16.428], [5.759, 9.586, 21.764], [2.256, 6.866, 21.945], [5.759, 3.081, 23.349], [2.258, 1.613, 21.96], [0.403, 0.254, 20.057], [5.755, 6.859, 21.952], [4.109, 5.495, 19.905], [2.252, 9.589, 21.759], [9.257, 4.338, 21.759], [2.258, 3.085, 23.345], [5.758, 1.61, 21.967], [7.552, 6.866, 18.442], [5.54, 2.724, 18.135], [9.256, 1.614, 21.963], [7.507, 0.496, 22.256], [0.579, 5.072, 20.144], [9.348, 5.771, 18.088], [8.979, 8.221, 17.758], [2.254, 8.329, 23.338], [2.197, 0.049, 18.308], [2.422, 4.238, 19.62], [0.504, 5.748, 22.237], [7.51, 4.372, 23.717], [9.249, 9.589, 21.762], [9.249, 4.353, 19.568], [2.299, 9.763, 16.36], [0.505, 7.178, 23.764], [6.399, 5.118, 17.924], [3.068, 1.863, 15.103], [1.431, 7.557, 14.277], [3.058, 6.319, 14.36], [8.62, 9.49, 14.273], [4.295, 9.901, 12.888], [10.02, 1.213, 13.431], [4.014, 6.832, 18.259], [7.33, 1.414, 18.41], [8.483, 7.707, 11.511], [5.7, 0.2, 18.304], [9.94, 3.005, 18.326], [0.302, 7.232, 12.685], [0.463, 1.365, 18.048], [2.516, 5.035, 15.944], [5.438, 6.44, 12.412], [0.797, 6.152, 15.712], [2.384, 1.72, 12.968], [0.712, 2.779, 13.263], [6.693, 2.138, 16.037], [0.615, 8.607, 15.87], [4.234, 0.684, 11.436]]}, "structure_after_r2SCAN": {"cell_angstrom": [10.5, 10.5, 29.0], "elements": "O O Si O Si O O O O O Si Si O O O O O O O Si O O Si O O O O O Si O O O O Si O Si O Si O O Si O O O Si O O O Si O Si Si Si Si Si O O O O O O O O O Si Si Si Si O Si O Si O O O Hf O O O O O O O Hf Hf O O O O O Hf Hf O O O O O O Hf Hf O O Hf O Hf O O Hf Hf O Hf Hf O O Hf O Hf O O Hf O O O O O O Hf O Hf O O Hf O O O Hf O Hf Hf O O Hf Hf O O Sc Zr O O Sc O Sc Sc O O O O Zr Zr O O O Zr O O O", "tags": "1110110010000111110001001100101010111010100110110100000000110000011111112122121211122221112122111121111112211221122212222121222211221112112221121111111111111111111111", "positions_angstrom": [[4.296, 3.296, 15.898], [10.141, 4.214, 9.207], [1.271, 0.651, 9.25], [2.556, 7.418, 8.686], [3.27, 1.741, 11.346], [8.076, 0.028, 20.012], [2.048, 0.667, 7.859], [3.734, 3.728, 5.926], [1.333, 9.624, 9.804], [0.396, 8.59, 7.642], [4.088, 7.032, 8.336], [5.14, 9.681, 6.807], [4.251, 5.845, 7.248], [6.678, 10.008, 15.272], [4.279, 0.573, 16.405], [6.623, 4.566, 14.483], [0.285, 7.246, 9.993], [1.386, 4.026, 11.939], [7.866, 5.01, 7.536], [4.957, 4.532, 6.61], [5.914, 10.472, 8.008], [8.156, 0.088, 9.261], [1.022, 4.642, 8.499], [4.654, 8.32, 7.546], [8.957, 2.5, 10.688], [6.663, 8.904, 10.287], [7.579, 8.41, 7.837], [7.849, 2.363, 8.276], [9.001, 0.262, 13.154], [9.134, 9.117, 5.765], [3.26, 9.105, 14.298], [1.551, 3.405, 7.587], [7.474, 4.382, 9.863], [1.189, 8.236, 8.99], [8.745, 10.141, 11.674], [10.046, 6.81, 11.396], [4.624, 2.761, 19.92], [7.139, 3.821, 8.356], [3.258, 5.838, 11.636], [9.204, 5.132, 5.394], [2.651, 4.498, 11.038], [6.347, 9.361, 5.731], [3.873, 10.435, 6.134], [2.186, 4.906, 9.549], [7.712, 8.889, 11.523], [7.524, 7.031, 5.65], [3.982, 8.303, 11.72], [1.954, 1.549, 10.4], [2.306, 0.413, 6.276], [3.734, 3.276, 11.053], [7.704, 5.474, 5.988], [7.001, 9.549, 8.832], [0.225, 5.644, 5.781], [2.143, 3.384, 6.046], [7.676, 8.526, 6.212], [5.615, 3.677, 7.827], [6.231, 4.824, 5.581], [2.024, 1.841, 5.542], [4.852, 6.693, 9.714], [10.327, 1.245, 8.896], [0.423, 7.21, 5.325], [0.58, 5.734, 7.375], [1.295, 9.807, 5.61], [1.266, 4.502, 5.216], [0.193, 8.676, 6.05], [4.5, 6.844, 11.312], [9.011, 4.133, 10.364], [8.81, 1.549, 9.324], [9.504, 5.242, 11.44], [6.601, 1.047, 14.674], [6.702, 9.007, 12.861], [7.439, 8.894, 14.408], [9.826, 6.617, 21.848], [5.143, 1.138, 13.963], [8.076, 9.37, 23.622], [6.329, 8.081, 23.242], [4.52, -0.02, 20.057], [2.83, 4.098, 21.658], [7.131, 7.42, 14.904], [4.58, 1.687, 23.68], [1.69, 0.771, 16.033], [2.689, 2.432, 18.348], [4.484, 7.978, 19.73], [9.832, 2.839, 23.246], [1.078, 0.254, 22.147], [6.334, 4.089, 21.661], [1.082, 1.688, 23.675], [2.789, 5.281, 17.854], [1.015, 7.986, 19.286], [7.713, 1.163, 13.49], [9.827, 8.082, 23.24], [9.751, 9.299, 19.453], [4.573, 9.372, 23.616], [8.077, 6.93, 23.668], [9.68, 0.212, 17.967], [4.944, 5.728, 16.247], [1.904, 3.347, 14.918], [8.136, 2.816, 19.555], [8.078, 5.498, 22.142], [4.509, 1.241, 18.447], [8.119, 8.028, 19.837], [2.998, 7.906, 17.515], [6.282, 9.081, 19.56], [6.345, 7.648, 18.027], [6.392, 3.866, 19.561], [4.575, 6.932, 23.668], [4.578, 4.127, 23.614], [5.678, 6.195, 14.265], [2.768, 8.99, 19.622], [1.074, 9.373, 23.612], [4.576, 5.501, 22.142], [0.784, 7.086, 17.396], [8.069, 5.356, 20.005], [8.082, 1.685, 23.683], [4.579, 0.254, 22.154], [1.08, 4.128, 23.609], [6.189, 3.839, 16.282], [6.332, 9.34, 21.663], [2.829, 6.62, 21.844], [6.332, 2.836, 23.248], [2.831, 1.368, 21.86], [0.968, 0.057, 19.96], [6.328, 6.614, 21.852], [4.672, 5.286, 19.795], [2.826, 9.344, 21.658], [9.83, 4.093, 21.658], [2.831, 2.839, 23.244], [6.331, 1.364, 21.866], [8.102, 6.68, 18.357], [6.066, 2.573, 17.985], [9.829, 1.368, 21.862], [8.08, 0.251, 22.155], [1.146, 4.856, 20.046], [9.907, 5.591, 18.01], [9.516, 8.045, 17.664], [2.827, 8.084, 23.237], [2.756, -0.135, 18.209], [2.986, 4.039, 19.522], [1.077, 5.503, 22.136], [8.083, 4.126, 23.616], [9.822, 9.343, 21.661], [9.812, 4.161, 19.47], [2.844, 9.588, 16.261], [1.078, 6.932, 23.664], [6.929, 4.971, 17.805], [3.454, 1.749, 15.038], [1.83, 7.433, 14.152], [3.478, 6.218, 14.29], [8.956, 9.416, 14.134], [4.567, 9.838, 12.734], [10.322, 1.129, 13.299], [4.569, 6.649, 18.163], [7.895, 1.223, 18.325], [8.621, 7.584, 11.536], [6.26, 0.029, 18.204], [10.494, 2.816, 18.232], [0.521, 7.116, 12.663], [1.02, 1.177, 17.969], [2.979, 4.922, 15.861], [5.695, 6.393, 12.294], [1.249, 6.027, 15.606], [2.663, 1.683, 12.92], [0.996, 2.716, 13.324], [7.099, 2.077, 15.796], [1.132, 8.477, 15.8], [4.353, 0.602, 11.255]]}, "run_times": ["melt and quench of 2 cells with the learned potential PET-MAD, 64 runs (166 atoms): 2,042 to 5,586 s each on 4 vCPUs (AMD EPYC, Intel Xeon).", "r²SCAN relaxation, 128 runs (166 atoms): 121 to 901 s each on 16 vCPUs (AMD EPYC, Intel Xeon).", "HSE06 single point, 4 runs (166 atoms): 577 to 1,641 s each on 16 vCPUs (AMD EPYC, Intel Xeon)."]}